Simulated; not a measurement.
{"formula": "BaSc2Ge3O10", "space_group": "P2_1/m", "property": "spin–orbit splittings at the band edges", "method": {"name": "r²SCAN with spin–orbit coupling", "program": "dft", "known_error": "In our tests on 11 semiconductors with no atom heavier than tellurium, r²SCAN's split-off energies were typically 5% under the measured ones (in Carrier and Wei, arXiv:cond-mat/0403409), while its gaps are usually too narrow, and its spin splittings have had only one test against measurement (Sakano et al., arXiv:1205.3005)."}, "notes": ["The bands, and so the gap, were made self-consistent with spin–orbit coupling, with no atom moved.", "The crystal has an inversion, which with time reversal keeps every level twofold, so no band's spins are split.", "Coordinates of k are in the reciprocal axes of the conventional cell.", "The remaining notes are on the crystal's structure and ground state.", "The gap in r²SCAN is typically 20 to 30% too narrow, by our tests."], "structure": {"cell": {"a": 5.455, "b": 12.153, "c": 6.725, "beta": 107.66}, "sites": [["Ba", "2e", 0.2216, 0.25, 0.4681], ["Sc", "4f", 0.1408, 0.6043, 0.169], ["Ge", "2e", 0.4353, 0.25, 0.0204], ["Ge", "4f", 0.3028, 0.5434, 0.7011], ["O", "2e", 0.1229, 0.25, 0.8504], ["O", "2e", 0.7026, 0.25, 0.9314], ["O", "4f", 0.1122, 0.5344, 0.8704], ["O", "4f", 0.122, 0.606, 0.4709], ["O", "4f", 0.4394, 0.1378, 0.1873], ["O", "4f", 0.4707, 0.0767, 0.695]], "relaxed_in": "r²SCAN", "starting_structure": "a guess, made by putting other elements into another crystal's structure, and relaxing or resizing it with learned potentials"}, "values": {"r²SCAN_gap_without_the_coupling_eV": 4.55, "r²SCAN_gap_with_the_coupling_eV": 4.55, "valence_top_at": "zone-boundary point k = (0, 0, 0.5)", "conduction_bottom_at": "Γ", "valence_spin_splitting_meV": 0, "valence_spin_splitting_coefficient_α_eV_Å": 0, "conduction_spin_splitting_meV": 0, "conduction_spin_splitting_coefficient_α_eV_Å": 0}, "ground_state": {"method": "r²SCAN", "program": "dft", "energy_above_hull_meV_per_atom": 0, "magnetic_order": "none"}, "notes_on_the_results": {"notes": ["Without the coupling, neither edge is a threefold level that lies clear of the other bands, so no split-off energy is given."]}, "run_times": {"this_property": ["r²SCAN+SOC single point with band energies (32 atoms, 24 k-points, with a search for the band edges over many further k-points): 30 s on 16 vCPUs (AMD EPYC)."]}}